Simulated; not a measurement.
{"formula": "PbMoCl6", "space_group": "C2/c", "property": "magnetic ground state among collinear orders", "method": {"name": "r²SCAN+U+rVV10 (U = 2.7 eV on Mo)", "program": "dft", "known_error": "On oxides and halides with a U in our tests, it told rightly whether a magnet has a net moment or is an antiferromagnet in 158 of 184, missed measured ordered moments by 0.3 μB on average, and gave an order to 10 of 11 that really have none. Its competing phases and elements may have used any of our builds. Put on one zero, their energies agreed within 0.13 meV per atom in nine of ten, but about one magnetic run in fifty ended in another state."}, "notes": ["The moments are spins alone, and a site's is that within a sphere whose radius is about 0.4 of its atom's shortest bond. That holds only a third to three quarters of a 4d or 5d ion's spin.", "The values with spin–orbit coupling rest on a further run, with no atom moved and the spins started along c. All the others leave it out."], "caution": "Some of these results are doubtful; see the notes after them.", "values": {"magnetic_order": "antiferromagnetic", "kind_of_order_is_decided_in_this_method": true, "net_moment_μB_per_formula_unit": 0.0, "site_moments_μB": {"Mo": [1.43, -1.43]}, "with_spin_orbit": {"sizes_of_spin_moments_μB": {"Mo": 1.42}}, "without_it_on_the_same_k_points": {"sizes_of_spin_moments_μB": {"Mo": 1.43}}, "list_of_orders": [{"order": "the ground state's order (spins opposed in none of the Mo–Mo pairs at 6.44 Å, all at 6.51 Å and all at 6.96 Å)", "energy_meV_per_magnetic_atom": -0.9}, {"order": "spins opposed in none of the Mo–Mo pairs at 6.44 Å, half at 6.51 Å and half at 6.96 Å", "energy_meV_per_magnetic_atom": -0.4}, {"order": "parallel spins", "energy_meV_per_magnetic_atom": 0}, {"order": "spins opposed in half of the Mo–Mo pairs at 6.44 Å, half at 6.51 Å and none at 6.96 Å", "energy_meV_per_magnetic_atom": 0.3}, {"order": "spins opposed in all of the Mo–Mo pairs at 6.44 Å, none at 6.51 Å and all at 6.96 Å", "energy_meV_per_magnetic_atom": 1.1}]}, "structure": {"cell": {"a": 9.847, "b": 8.295, "c": 10.033, "beta": 88.84}, "sites": [["Pb", "4e", 0, 0.0242, 0.25], ["Mo", "4c", 0.25, 0.25, 0], ["Cl", "8f", 0.0351, 0.3276, 0.0877], ["Cl", "8f", 0.1719, 0.2824, 0.7787], ["Cl", "8f", 0.1767, 0.0301, 0.5016]], "relaxed_in": "r²SCAN+U+rVV10 (U = 2.7 eV on Mo)", "starting_structure": "a calculated one from the Alexandria database"}, "ground_state": {"method": "r²SCAN+U+rVV10", "program": "dft", "energy_above_hull_meV_per_atom": 1}, "notes_on_the_results": {"notes": ["By their coarse meshes of k-points, the list's energies can be several meV off.", "The crystal's relaxation moved far from the starting structure.", "Spins are parallel out to 6.44 Å, and opposed in all of the Mo–Mo pairs at 6.51 Å and in all at 6.96 Å. The spins form alternating (001) layers, 5.0 Å apart. With its spins parallel, the net moment is 2.00 μB per formula unit, which counts the spin outside the spheres too.", "This is the lowest state found from 15 collinear starts. The list's distances and energies, per Mo, are from rougher runs with fewer k-points, on the structure relaxed from parallel spins. With the full k-points, and relaxed only where that promised a gain, this state lies 0.9 meV per Mo below parallel spins. Relaxing this order promised next to no gain, so its structure is the one to which the parallel start relaxed. The list leaves out further states, from +0.5 up.", "The electrons with a U may settle in several states, and this is the lowest that a search found in this cell.", "The gap in r²SCAN+U+rVV10 may be too narrow, but a U on Mo or W can also open a gap in a crystal that is really a metal."]}}